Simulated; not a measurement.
{"formula": "Ti3Mn2Co", "space_group": "P4/mmm", "property": "plasma frequency and Fermi velocity", "method": {"name": "r²SCAN", "program": "The DFT code and BoltzTraP2 26.3.1", "known_error": "In our tests on 28 metals, its plasma frequencies missed the measured ones by 13% in the median and were mostly too high, most of all in the magnets Fe and FeSn, at 1.7 and 2.6 times the measured."}, "notes": ["BoltzTraP2 interpolated the bands from 576 irreducible k-points. The sums over the Fermi surface are at 300 K, without spin–orbit coupling. The plasma frequency is Drude's, unscreened. All electrons are taken to have one mean free path λ, which isn't calculated. Correlations that make electrons heavier are left out.", "These are the figures of the magnetic order that is given, and can change much with that order.", "The remaining notes are on the crystal's structure and ground state.", "r²SCAN puts the magnetic metals Cr, Fe and Co too low in energy beside many of their compounds, so one that has been made can seem unstable, most of all where that element is among its competing phases.", "r²SCAN can give a metal moments that are too large, or that the real one lacks, and can choose the wrong order."], "caution": "The crystal's structure or ground state is in some doubt; see the notes after the results.", "structure": {"cell": {"a": 2.981, "c": 8.93}, "sites": [["Ti", "1a", 0, 0, 0], ["Ti", "2g", 0, 0, 0.332], ["Mn", "2h", 0.5, 0.5, 0.1691], ["Co", "1d", 0.5, 0.5, 0.5]], "relaxed_in": "r²SCAN", "starting_structure": "a calculated one from the Alexandria database"}, "values": {"plasma_frequency_eV": 4.21, "rms_fermi_velocity_1e5_m_per_s": 3.92, "resistivity_times_mean_free_path_1e-16_ohm_m2": 12.0, "lowest_plasma_frequency_eV": 3.35, "highest_plasma_frequency_eV": 4.58, "resistivity_times_mean_free_path_along_best_axis_1e-16_ohm_m2": 9.9, "resistivity_times_mean_free_path_along_worst_axis_1e-16_ohm_m2": 20.4, "spin_polarisation_of_current_percent": -25}, "ground_state": {"method": "r²SCAN", "program": "dft", "energy_above_hull_meV_per_atom": 13, "magnetic_order": "ferrimagnetic", "kind_of_order_is_decided_in_this_method": false}, "notes_on_the_results": {"notes": ["The plasma frequency is 4.58 eV in the ab plane and 3.35 along c, with a root mean square of 4.21.", "The resistivity times λ is 9.90 × 10⁻¹⁶ Ω m² in the ab plane and 20.4 along c, with a harmonic mean of 12.0.", "The mean plasma frequency is 2.58 eV for the majority spin and 3.32 eV for the minority spin, which add in squares. In these sums the two spins have 0.08 and 0.50 states per eV and atom, with root-mean-square velocities of 6.55 and 3.33 × 10⁵ m/s. With one relaxation time, the current's spin polarisation is 25%, in favour of the minority spin.", "The remaining notes are on the crystal's structure and ground state.", "The magnetic order is undecided, since the lowest states are too close to rank with confidence."]}, "run_times": {"this_property": ["r²SCAN single point with band energies (6 atoms, 1,152 k-points, bands at 105 k-points, spin-polarised): 22 s on 4 vCPUs (AMD EPYC).", "r²SCAN single point with band energies, 4 runs (6 atoms, 1,152 k-points, spin-polarised): from 11 s (bands at 234 k-points) to 18 s (bands at 320 k-points) on 16 vCPUs (AMD EPYC), summing to 62 s.", "BoltzTraP2, band interpolation and Boltzmann transport, 3 runs (6 atoms, 13 bands): from 6 s (234 irreducible k-points) to 10 s (576 irreducible k-points) on 4 vCPUs (AMD EPYC), summing to 23 s.", "Together these used 20 vCPU-minutes."]}}